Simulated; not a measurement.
{"material": "amorphous Nb₃₅Si₇Te₅₈ oxide", "nominal_atomic_percent": {"Nb": 11.02, "O": 68.5, "Si": 2.2, "Te": 18.27}, "how_its_cells_were_made": "The learned potential PET-MAD-S 1.6 cooled 6 melts of about 100 atoms (starting temperature 3200 to 3800 K) at 69 to 84 K/ps, with its pressure corrected to DFT's, to 45% of their starting temperature, and then to 300 K in a few ps. VASP, in r²SCAN+rVV10 without spin, then relaxed each glass's atoms and volume at 0 K. Springs kept the hot anions from pairing. So fast a quench leaves more disorder than a real glass has, and the composition may really crystallise or unmix.", "cell": "Number 4 of 6. One cell's values scatter about the glass's.", "atoms_in_the_cell": {"Nb": 10, "O": 67, "Si": 3, "Te": 18}, "structure": {"method": "A learned potential's quench, last relaxed in r²SCAN+rVV10 by our DFT code.", "cubic_cell_side_angstrom": 11.375, "positions_angstrom": {"Nb": [[9.82, 4.71, 6.8], [7.51, 3.03, 9.46], [10.45, 1.1, 8.28], [2.32, 2.97, 3.95], [2.48, 6.58, 3.33], [1.39, 3.13, 7.46], [3.89, 7.45, 11.12], [3.6, 4.39, 0.35], [8.37, 5.43, 0.91], [6.84, 0.84, 0.9]], "O": [[1.8, 1.17, 3.2], [6.3, 2.01, 2.26], [1.63, 4.07, 0.61], [5.59, 4.13, 6.52], [9.6, 6.75, 1.65], [0.55, 8.46, 7.01], [1.61, 4.21, 8.86], [0.52, 3.6, 3.46], [5.01, 8.54, 0.85], [9.07, 8.45, 6.97], [6.88, 2.87, 4.58], [4.0, 11.14, 2.47], [10.45, 1.19, 10.3], [2.83, 4.75, 3.49], [10.77, 3.05, 7.76], [4.11, 2.74, 4.68], [3.78, 5.65, 10.33], [7.89, 4.15, 2.39], [9.59, 9.93, 4.78], [0.52, 4.69, 6.25], [8.93, 5.99, 5.74], [6.09, 8.8, 7.91], [2.91, 4.71, 6.6], [8.6, 1.81, 8.48], [0.98, 1.31, 8.17], [1.59, 6.83, 5.03], [6.05, 7.29, 10.29], [5.42, 0.53, 4.6], [0.18, 6.33, 11.19], [10.3, 4.25, 1.07], [5.67, 2.46, 8.94], [8.95, 10.16, 10.96], [9.75, 3.42, 5.32], [2.61, 8.47, 2.75], [5.33, 4.12, 0.98], [8.81, 1.02, 1.34], [2.33, 8.4, 0.06], [0.79, 6.46, 2.42], [10.54, 10.49, 8.43], [3.41, 2.34, 7.7], [3.71, 8.21, 9.25], [5.07, 6.49, 7.68], [5.09, 9.42, 4.06], [7.21, 1.32, 10.56], [3.43, 2.71, 2.06], [8.59, 6.28, 10.46], [5.26, 11.37, 8.13], [4.87, 0.92, 0.28], [8.15, 3.77, 10.99], [7.33, 10.76, 6.42], [6.93, 6.33, 1.31], [1.62, 2.29, 5.54], [3.54, 2.9, 10.51], [10.6, 1.11, 3.87], [6.76, 10.45, 1.53], [10.79, 6.23, 7.69], [3.96, 8.45, 6.48], [8.54, 4.4, 8.15], [9.89, 0.68, 6.46], [3.41, 6.23, 1.32], [11.34, 8.61, 1.2], [2.93, 10.83, 4.88], [7.62, 8.05, 4.37], [6.18, 10.03, 10.35], [6.37, 4.77, 9.36], [4.32, 6.85, 4.07], [0.62, 10.1, 3.26]], "Si": [[11.15, 6.97, 1.28], [4.6, 8.06, 7.94], [4.33, 10.87, 4.07]], "Te": [[0.07, 4.4, 10.99], [5.38, 7.93, 5.15], [7.27, 6.39, 9.1], [6.12, 3.81, 2.88], [10.08, 11.37, 0.36], [9.31, 7.88, 5.05], [1.05, 0.01, 4.57], [4.38, 4.61, 7.86], [6.86, 10.49, 8.46], [6.82, 8.87, 0.33], [1.34, 6.37, 6.89], [4.11, 1.43, 9.24], [1.6, 9.51, 1.59], [5.57, 2.17, 5.75], [10.15, 2.91, 3.53], [8.61, 0.07, 5.22], [10.53, 8.59, 8.24], [3.26, 1.02, 1.25]]}}, "density": {"method": "The volume that VASP's r²SCAN+rVV10 gave after the learned potential's quench.", "known_error": "It was 4% from the measured density (root mean square) in 45 oxide glasses and dense films.", "g_per_cm3": 4.94}, "thermal_conductivity": {"method": "Calculated by the harmonic theory of Allen and Feldman, in r²SCAN+rVV10 without spin, by our plane-wave PAW DFT code. That relaxed the cell's atoms again at its volume, to 0.003 eV/Å, and found its force constants by perturbation theory, at 500 eV and Γ. They were interpolated to 4×4×4 wavevectors, with the long-ranged forces of the Born charges. A mode's diffusivity sums its couplings to the others by the heat flux, and we gave that sum's delta function a Gaussian's standard deviation of 1.1 meV, which is four spacings of the lower half of the modes. The modes have Bose–Einstein statistics, and the structure is frozen at every temperature. Anharmonicity, the long free paths of sound waves, any electrons' heat and a film's interfaces are left out.", "known_error": "It usually reads low, and it failed its check on films. For about 55 bulk oxide glasses at room temperature, it gave a median 0.8 of the measured value, and 0.65 to 1.1 for eight in ten. About a quarter of those were measured as diffusivities, which we multiplied by our own heat capacities. For 19 oxide and nitride films the median was 0.8 too, but that range was 0.5 to 1.6, and it predicted the changes between one laboratory's films no better than assuming none. In–Zn and In–Ga–Zn oxides read 0.45 to 0.75, and no oxide of Hf or Zr could be checked. Other temperatures are nearly unchecked, and the cold values can be much lower still, as Si₃N₄'s was at 100 K.", "at_300_k_w_per_m_k": 0.552, "along_x_y_and_z_at_300_k_w_per_m_k": [0.535, 0.659, 0.463], "by_temperature_w_per_m_k": {"100 K": 0.302, "150 K": 0.399, "200 K": 0.467, "250 K": 0.516, "300 K": 0.552, "400 K": 0.599, "500 K": 0.626, "600 K": 0.643}}, "dielectric_response": {"method": "Perturbation theory in r²SCAN+rVV10 by our DFT code, on a shifted 2×2×2 mesh, with the ions' part from the harmonic modes at Γ. One soft mode can dominate that part in a cell.", "known_error": "These weren't themselves checked against measurements. In 356 oxide cells both constants were a median 2% above those of a method in VASP, whose static constant erred by about 25% against measured oxides. That one was 1.6 to 1.8 times too high for five of nine films with much La or Zr, and only 0.4 to 0.6 of the four highest measured constants, those of Nb₂O₅, SrTa₂O₆, LaLuO₃ and a bismuth borate.", "electronic_dielectric_constant": 4.35, "static_dielectric_constant": 21.2, "mean_born_charges_e": {"Nb": 6.2, "O": -2.26, "Si": 3.82, "Te": 4.35}}, "run_times": ["r²SCAN+rVV10 relaxation, perturbation theory with a field and Allen–Feldman sums in our DFT code (98 atoms): 776 s on 16 vCPUs (AMD EPYC)."]}